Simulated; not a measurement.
{"property": "binding of a point defect to a dislocation", "host": "GaP", "host_structure": "zinc-blende", "dislocation": "90° Shockley partial", "burgers_vector": "1/6⟨112⟩, 2.23 Å long", "line": "⟨110⟩", "glide_plane": "{111}", "core": "Ga core", "form": "glide set, with the double-period reconstruction", "defect": "interstitial Cu", "series": ["Interstitials at the 90° Shockley partial (Ga core; double period) in GaP, by defect", "Interstitial Cu at the dislocations of GaP, by dislocation"], "definition": "The defect's energy in the perfect crystal less that at its best place found at the core, each over the same cell without it, so that a positive value means attraction. The defect is defined by the atoms added and removed, and may take any shape. The main value has the Fermi level at the middle of each method's own gap, and on each side the charge that HSE06 makes stable there, among those found. The cores' own bands keep their filling.", "cell": "A periodic cell of 576 atoms, 15.4 Å long along the line, has two straight dislocations of opposite sign, joined by a ribbon of intrinsic stacking fault. Each lies 19 Å from the nearest other, and the cell was strained to cancel its mean stress, except along the line. The two cores are chemically unlike, and can carry opposite charges, which shifts each one's electrostatic potential. One dislocation takes the defect.", "method": "Plane-wave PAW DFT in our DFT code, at 0 K, with no vibrations or spin–orbit coupling. Every run has a cutoff of 330 eV (the middle of its fade, and below the program's default for many elements) and Gaussian smearing of 0.01 eV. r²SCAN relaxed the structures, at its own lattice. The values in HSE06 and a dielectric-dependent r²SCAN hybrid (10.7% exact exchange, which is 1/ε∞ in r²SCAN) are single points on those. Each supercell's energy follows our DFT code's search for lower electronic states, magnetic ones included. The reference is a perfect supercell of 576 atoms with the same length along the line. Forces are under 0.02 eV/Å, at the k-point (¼, ¼, ¼). Charged cells have Kumagai and Oba's correction, with r²SCAN's static permittivity (a mean of 11.4), and the two cells are aligned by the potential at the atoms farthest from the cores. A charge counts only where our own test finds its carriers bound to the defect, and not spread through the cell or along a core. A carrier that only a hybrid's own relaxation would trap is missed.", "search": "At the core the learned potential PET-MAD made 96 relaxations, from unlike hollows and other places and from random leaps. At each charge of the main search another learned potential relaxed 76 starts. In 112 more in all, the interstitial had changed places with a near atom. DFT relaxed 22 structures: the lowest of those, and at other charges its own lowest and some with a bond opened. The perfect crystal was searched likewise, with 17 in DFT.", "known_errors": "This kind of calculation missed its small check against measurements. In Si, r²SCAN binds neutral O 44% and neutral B 90% more strongly than measured, and neutral Au 53% more weakly, though measurements average over sites. A weaker check of sites, mostly against images of nitride alloys, passed with 9 of 10: in eight cases in GaN, AlN and diamond (four from one experiment) r²SCAN puts the solute on the observed side of the core, as its size alone would, and in GaN it picks the dislocation that gathers more Al, but not the one that gathers more Mg. Binding energies in other hosts, and the charge levels, are unchecked. In 15 repeats, a cell with 1.8 times the atoms changed r²SCAN's binding by 0.025 eV (3%) on average, and by up to 0.08 eV (20%) for a charged dopant in GaAs. In 5, a longer line changed it by 0.016 eV (1%) on average. In 29 random cases, two searches from different seeds, one twice as wide and neither with exchanges of atoms, gave main values within 0.05 eV in 25. For a vacancy and an interstitial in SiC they differed by 0.6 and 0.7 eV (19 and 66%). In 6 cases the energy at some charge differed by over 0.1 eV, so the other charges and the levels are less sure. On 67 bindings in 14 semiconductors, r²SCAN in VASP differed by 0.024 eV (2%) on average, and at most by 0.18 eV (43%), for Cu in InP. That leaves out five in which VASP ended in another spin state, and those in which it gave no value. In 58 tests of r²SCAN, PBEsol and RPBE on small cells, these settings gave forces within 0.5% of those at 600 eV with the default cores.", "doubts": ["A charged defect's binding here includes the electrostatic potential of a charged line, which depends on the distance to the other core, and in a real crystal on its screening."], "charge": {"at_the_core": 1, "in_the_perfect_crystal": 1}, "binding_energy_eV": {"r²SCAN": 0.97, "HSE06": 0.89, "dielectric-dependent r²SCAN hybrid": 0.97}, "agreement": "All find attraction. They span 0.08 eV, or 8% of their mean size.", "by_charge": {"+3": {"r²SCAN at the core": "3 P + 1 Ga at 2.24–2.43 Å, 0.0 μB, but not stable while the clean core is neutral, so the core itself may hold these carriers", "r²SCAN in the perfect crystal": "leaves holes in a band"}, "+2": {"r²SCAN at the core": "2 P + 3 Ga at 2.25–2.52 Å, 1.0 μB, but not stable while the clean core is neutral, so the core itself may hold these carriers", "r²SCAN in the perfect crystal": "not calculated"}, "+1": {"r²SCAN at the core": "2 P + 3 Ga at 2.24–2.42 Å, 0.0 μB", "r²SCAN in the perfect crystal": "4 P + 6 Ga at 2.39–2.79 Å, 0.0 μB", "binding_eV": {"r²SCAN": 0.97, "HSE06": 0.89}}, "0": {"r²SCAN at the core": "changes the other dislocation's bonds, probably by passing carriers to it", "r²SCAN in the perfect crystal": "4 P + 6 Ga at 2.39–2.79 Å, 1.0 μB"}, "−1": {"r²SCAN at the core": "changes the other dislocation's bonds, probably by passing carriers to it", "r²SCAN in the perfect crystal": "3 P + 1 Ga at 2.17–2.33 Å, 0.0 μB"}, "−3": {"r²SCAN at the core": "not calculated", "r²SCAN in the perfect crystal": "leaves electrons in a band"}}, "charge_levels": {"about": "Transitions between the charges that count, in eV above the perfect crystal's valence edge, so with no shallow, hydrogen-like ones. HSE06 has only the charges that r²SCAN makes stable, or nearly so, in or near its gap, at the core or in the crystal. The core's are given only within the window in which the clean core stays neutral, as judged by the clean array's bands and by opening a bond to trap two carriers.", "r²SCAN": {"crystal's_gap": 1.85, "in_the_perfect_crystal": {"+1/0": 1.69, "0/−1": 1.7}, "window": [0.45, 1.27], "at_the_core": "none found", "binding_eV_with_the_Fermi_level_at_the_window's_ends": [0.97, 0.97]}, "HSE06": {"crystal's_gap": 2.23, "in_the_perfect_crystal": {"+1/−1": 2.07}, "window": [0.75, 1.72], "at_the_core": "none found", "binding_eV_with_the_Fermi_level_at_the_window's_ends": [0.89, 0.89]}}, "by_place": {"about": "r²SCAN's binding at each unlike place that it relaxed, with the charge +1 there and in the perfect crystal.", "columns": ["x from the core's middle (Å)", "y", "the clean site's volume (% over the crystal's)", "nearest atoms", "binding (eV)"], "rows": [[0.7, 1.0, 1.1, "2 P + 3 Ga at 2.24–2.42 Å", 0.97], [-0.9, 1.0, 0.7, "2 P + 3 Ga at 2.24–2.44 Å", 0.96], [-1.4, -1.1, 4.3, "2 P + 3 Ga at 2.28–2.45 Å", 0.81], [-0.3, 0.7, 1.3, "3 P + 1 Ga at 2.23–2.46 Å", 0.59], [2.2, -4.0, 4.3, "4 P + 6 Ga at 2.39–2.90 Å", 0.25], [-0.1, -7.3, 3.4, "4 P + 6 Ga at 2.40–2.91 Å", 0.12]]}, "structures_in_r²SCAN": {"about": "Of the main states. Atoms are given in Å from the guest, with z along the line, and at the core y normal to {111}. The crystal's nearest neighbours are 2.36 Å apart. An interstitial's clean site is the six nearest atoms of the clean cell. A Löwdin charge depends on its basis, and suits only a comparison of the two places.", "clean_core": {"period_ang": 7.71, "in_7.71_ang_of_line": {"rings_of_3_4_5_or_7_atoms": {"5": 4, "7": 8}, "atoms_without_their_four_usual_neighbours": {"Ga bonded to 1 Ga and 3 P": 4}}, "shortest_and_longest_bonds_ang": {"Ga–P": [2.31, 2.51], "Ga–Ga": [2.46, 2.46]}, "least_and_greatest_bond_angle_deg": [93, 137]}, "at_the_core": {"ang_from_the_core's_middle": 1.3, "side": "the extra half-plane's (compressed)", "clean_site's_Voronoi_volume_percent_over_the_crystal's": 1.1, "electron's_potential_energy_at_the_clean_site_over_the_far_atoms'_eV": 0.65, "nearest_atoms": "2 P + 3 Ga at 2.24–2.42 Å", "host_atoms_that_moved_over_0.3_bonds": 0, "Lowdin_charge_e": 0.84, "moment_added_to_the_cell_muB": 0.0, "charge_correction_eV": 0.06, "atoms": ["Cu 0.00 0.00 0.00", "P -1.64 -1.38 0.65", "P -0.74 1.92 -1.06", "Ga 2.12 -0.25 1.09", "Ga -1.52 -0.40 -1.81", "Ga -0.32 -0.32 2.37", "Ga 1.45 2.75 -1.04", "P 2.53 2.05 0.92", "Ga -1.84 2.75 0.86", "P 3.09 -1.22 -0.89", "P -0.79 1.96 2.78", "P 0.00 -1.27 -3.32", "Ga 2.20 -0.49 -2.92", "Ga -0.94 -3.64 0.85", "Ga -3.82 -0.48 0.96", "Ga 1.39 2.78 2.83"]}, "in_the_perfect_crystal": {"nearest_atoms": "4 P + 6 Ga at 2.39–2.79 Å", "host_atoms_that_moved_over_0.3_bonds": 0, "Lowdin_charge_e": 0.88, "moment_added_to_the_cell_muB": 0.0, "charge_correction_eV": 0.06, "atoms": ["Cu 0.00 0.00 0.00", "P 0.00 -2.39 0.00", "P 2.26 0.80 0.00", "P -1.13 0.80 -1.95", "P -1.13 0.80 1.95", "Ga 2.28 -1.61 0.00", "Ga -1.14 -1.61 -1.97", "Ga 1.14 1.61 -1.97", "Ga -1.14 -1.61 1.97", "Ga 1.14 1.61 1.97", "Ga -2.28 1.61 0.00"]}}, "run_times": ["r²SCAN relaxation of the host alone in the dipole's cell, with a search for lower electronic states, in our DFT code (576 atoms): 44 s on one H200.", "a search of a defect's sites and shapes, with the learned potential PET-MAD, 2 runs (576 atoms): 351 to 486 s each on 16 vCPUs (AMD EPYC).", "r²SCAN relaxation of the defect in the dipole's cell, with a search for lower electronic states, in our DFT code, 22 runs (577 atoms): 58 to 177 s each on one H100.", "relaxations with a learned potential, and not DFT, 14 runs (577 atoms): 4 to 22 s each on one shared H100.", "r²SCAN relaxation of the host after the guest has left, in the dipole's cell, with a search for lower electronic states, in our DFT code, 2 runs (576 atoms): 63 to 73 s each on one H100.", "HSE06 single point of the defect in the dipole's cell, with a search for lower electronic states, in our DFT code, 3 runs (577 atoms): 114 to 116 s each on one H100.", "HSE06 single point of the host alone in the dipole's cell, with a search for lower electronic states, in our DFT code (576 atoms): 79 s on one H200.", "r²SCAN relaxation of carriers that the clean core traps, in the dipole's cell, with a search for lower electronic states, in our DFT code, 2 runs (576 atoms): 54 to 75 s each on one H200.", "HSE06 single point of carriers that the clean core traps, in the dipole's cell, with a search for lower electronic states, in our DFT code (576 atoms): 81 s on one H200.", "dielectric-dependent r²SCAN hybrid single point of the defect in the dipole's cell, with a search for lower electronic states, in our DFT code (577 atoms): 133 s on one H100.", "dielectric-dependent r²SCAN hybrid single point of the host alone in the dipole's cell, with a search for lower electronic states, in our DFT code (576 atoms): 105 s on one H200.", "r²SCAN relaxation of the host alone in the perfect supercell, with a search for lower electronic states, in our DFT code (576 atoms): 35 s on one H200.", "r²SCAN relaxation of the defect in the perfect supercell, with a search for lower electronic states, in our DFT code, 17 runs (577 atoms): 55 to 110 s each on one H100.", "HSE06 single point of the defect in the perfect supercell, with a search for lower electronic states, in our DFT code, 3 runs (577 atoms): 108 to 146 s each on one H100.", "HSE06 single point of the host alone in the perfect supercell, with a search for lower electronic states, in our DFT code (576 atoms): 79 s on one H200.", "dielectric-dependent r²SCAN hybrid single point of the defect in the perfect supercell, with a search for lower electronic states, in our DFT code (577 atoms): 135 s on one H100.", "dielectric-dependent r²SCAN hybrid single point of the host alone in the perfect supercell, with a search for lower electronic states, in our DFT code (576 atoms): 112 s on one H200."]}